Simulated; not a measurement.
{"formula": "LaCuTeS", "space_group": "P2_1/c", "property": "lattice thermal conductivity", "of": {"temperature_K": 300}, "method": {"name": "the phonons' Boltzmann equation with three-phonon, four-phonon and isotope scattering, and wave-like tunnelling between branches, on forces from r²SCAN", "program": "The DFT code, phono3py 4.13 and FourPhonon 1.3, with our own scripts for the force constants", "known_error": "In our test of r²SCAN near 300 K on 44 crystals that are bonded in three dimensions, it lay typically 13% above single crystals' measured values and 50% above polycrystals', and one in ten was off by a factor of 2."}, "notes": ["The conductivity is a mean over directions, for the perfect lattice as it is at 0 K, whether or not that survives to this temperature.", "The force constants were fitted to the forces in 86 randomly displaced supercells, with Born charges found by perturbation theory with r²SCAN.", "The strongest bonds set the cubic forces' share, which says little of a loosely held atom.", "The carriers' medians are weighted by the heat that each mode carries, and that of the free path needn't be the product of the other two. These medians follow whichever modes still carry the heat, so more scattering can raise them.", "Branches are counted from the lowest at each wavevector.", "The phonons' mesh has 441 wavevectors, and a listed mode's share of the heat is that of all its equivalent wavevectors together. The modes nearest Γ also stand for the longer waves that the mesh misses, so their shares, and those of the lowest frequencies, depend on the mesh.", "Tunnelling between branches is in the conductivity, and is left out of the shares of the heat and of the medians.", "Wavevectors q are in the reciprocal axes of the conventional cell.", "The values leave out spin–orbit coupling.", "The remaining notes are on the crystal's structure and ground state.", "r²SCAN puts Cu's and Ag's filled d levels too high, so such a compound's gap is typically 0.6 to 1.1 eV too narrow, and can close.", "With spin–orbit coupling a gap in r²SCAN is usually too narrow, so it needn't be nearer the real one than the gap without."], "structure": {"cell": {"a": 6.514, "b": 7.792, "c": 7.512, "beta": 94.69}, "sites": [["La", "4e", 0.1428, 0.0292, 0.2765], ["Cu", "4e", 0.4289, 0.6541, 0.4564], ["Te", "4e", 0.3805, 0.1088, 0.7228], ["S", "4e", 0.0948, 0.7277, 0.4999]], "relaxed_in": "r²SCAN", "starting_structure": "a measured one from the Crystallography Open Database"}, "values": {"conductivity_W_per_m_K": 1.8, "conductivity_by_axis_W_per_m_K": {"a": 1.5, "b": 2.2, "c": 1.6}, "principal_conductivities_W_per_m_K": [1.4, 1.7, 2.2], "isotopically_pure_conductivity_W_per_m_K": 1.8, "conductivity_in_100_nm_grains_W_per_m_K": 1.3, "conductivity_by_axis_within_one_100_nm_grain_W_per_m_K": {"a": 1.1, "b": 1.6, "c": 1.2}, "frequency_below_which_heat_is_carried_in_100_nm_grains_cm-1": {"50%": 44, "90%": 120}, "percent_of_heat_by_the_lowest_three_branches_in_100_nm_grains": 68, "lattice_thermal_diffusivity_mm2_per_s": 1.1, "isochoric_heat_capacity_MJ_per_m3_K": 1.67, "heat_carriers": {"median_free_path_nm": 28, "median_speed_km_per_s": 2.0, "median_lifetime_ps": 13, "percent_of_heat_capacity_that_carries_half_the_heat": 0.7}, "frequency_below_which_heat_is_carried_cm-1": {"50%": 37, "90%": 103}, "percent_of_heat_by_frequency_cm-1": {"0 to 40": 55, "40 to 60": 24, "60 to 80": 6, "80 to 100": 4, "100 to 120": 3, "120 to 140": 2, "140 to 160": 0, "over 160": 5}, "percent_of_heat_by_branch": {"1": 25, "2": 25, "3": 27, "4": 2, "5": 1, "6": 1, "7 to 48": 19}, "modes_that_carry_the_most_heat": [{"branch": 3, "at": "q = (0, 1/7, 0)", "equivalent_wavevectors": 2, "frequency_cm-1": 27, "speed_km_per_s": 4.3, "lifetime_ps": 49, "percent_of_heat": 5.2}, {"branch": 3, "at": "q = (1/9, 0, 0)", "equivalent_wavevectors": 2, "frequency_cm-1": 23, "speed_km_per_s": 3.9, "lifetime_ps": 36, "percent_of_heat": 2.8}, {"branch": 3, "at": "q = (1/9, 1/7, 0)", "equivalent_wavevectors": 4, "frequency_cm-1": 35, "speed_km_per_s": 3.9, "lifetime_ps": 19, "percent_of_heat": 2.7}, {"branch": 3, "at": "q = (0, 0, 1/7)", "equivalent_wavevectors": 2, "frequency_cm-1": 24, "speed_km_per_s": 3.6, "lifetime_ps": 32, "percent_of_heat": 2.4}, {"branch": 3, "at": "q = (0, 1/7, 1/7)", "equivalent_wavevectors": 4, "frequency_cm-1": 37, "speed_km_per_s": 3.8, "lifetime_ps": 16, "percent_of_heat": 2.2}, {"branch": 3, "at": "q = (1/9, 0, −1/7)", "equivalent_wavevectors": 2, "frequency_cm-1": 33, "speed_km_per_s": 3.7, "lifetime_ps": 26, "percent_of_heat": 1.8}, {"branch": 2, "at": "q = (0, 1/7, 1/7)", "equivalent_wavevectors": 4, "frequency_cm-1": 21, "speed_km_per_s": 2.3, "lifetime_ps": 34, "percent_of_heat": 1.8}, {"branch": 2, "at": "q = (1/9, 1/7, 0)", "equivalent_wavevectors": 4, "frequency_cm-1": 20, "speed_km_per_s": 2.3, "lifetime_ps": 34, "percent_of_heat": 1.7}], "heat_capacity_weighted_anharmonic_linewidth_percent_of_frequency": 2.3, "cubic_forces_at_classical_thermal_displacements_percent_of_harmonic": 20, "four_phonon_percent_of_heat_carrying_phonons_scattering": 9, "tunnelling_percent_of_conductivity": 8}, "ground_state": {"method": "r²SCAN", "program": "dft", "energy_above_hull_meV_per_atom": 0, "magnetic_order": "none"}, "notes_on_the_results": {"notes": ["The direction of the lowest principal value lies 37° from the normal to b and c.", "The conductivity would be 11% higher without four-phonon scattering, and unchanged in the relaxation-time approximation.", "Our own correction for the longest sound waves, which phono3py's mesh samples poorly, gives 14% of the conductivity.", "The grains' walls are taken to scatter every phonon. The conductivity in grains includes 0.14 W/(m K) of tunnelling, which was calculated again with the walls' scattering added to the modes' widths. The values by axis within one grain include tunnelling.", "Tunnelling isn't calculated again for the mean values without four-phonon scattering and with one isotope of each element, but is held at 0.14 W/(m K).", "By the fitted force constants, the lowest optical mode at Γ is 59 cm⁻¹, moving the atoms mostly along c, with 47% of its kinetic energy on La, 34% on Te and 14% on Cu; and the lowest mode of the waves that double the cell, at q = (1/2, 0, 0), is 43 cm⁻¹, moving the atoms mostly along c, with 82% of its kinetic energy on La and 12% on S. A mode can be low because its atoms are heavy, so these shares needn't show which atom is held most loosely.", "A separate calculation of its harmonic spectrum, by frozen waves, found no imaginary mode at its own wavevectors."]}, "run_times": {"this_property": ["Drawing of randomly displaced supercells: 2 s on 4 vCPUs (Intel Xeon).", "r²SCAN single point, 45 runs: from 25 s (48 atoms, 6 k-points) to 4.2 min (80 atoms, 12 k-points) on 4 vCPUs, summing to 65 min.", "r²SCAN single point, 41 runs: from 15 s (48 atoms, 6 k-points) to 57 s (80 atoms, 2×2×2 k-mesh) on 16 vCPUs (AMD EPYC), summing to 22 min.", "r²SCAN single point, 4 runs (80 atoms, 6 k-points): 3 to 4 s each on one H100 GPU, summing to 14 s.", "r²SCAN DFPT permittivity and Born charges with their ground state (16 atoms, 112 k-points, further k-points of its own for the field's response): 11 s on one H100 GPU.", "phono3py and FourPhonon, phonon Boltzmann transport with three-phonon scattering and randomly sampled four-phonon processes, after a fit of force constants to given forces (16 atoms, 441 three-phonon q-points): 4.9 min on 16 vCPUs (AMD EPYC).", "Together these used 11 vCPU-hours and 25 s of an H100."]}}